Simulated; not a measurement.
{"subject": "Segregation of Mo in place of Al to the Σ5 (310)[001] symmetric tilt boundary of Al3Sc (L12)", "series": ["Guests in place of Al at the Σ5 (310)[001] symmetric tilt boundary of Al3Sc (L12), in which the guest changes", "Mo in place of Al at the grain boundaries of Al3Sc (L12), in which the boundary changes"], "method": "Plane-wave PAW r²SCAN, at a cutoff of 450 eV, with no spin–orbit coupling, zero-point energy or entropy. The periodic cell has 176 sites and one guest for every 1.06 nm² of the boundary, 8.2 Å from its images. Its size is fixed, and its second boundary, whose atoms are held, is 14.6 Å away. The learned potential PET-MAD proposed forms at the boundary from 97 starts. r²SCAN relaxed 8 of those forms, mostly the likeliest to be lowest. The perfect crystal, in a cell of 108 sites, was searched likewise. Throughout, the perfect crystal included, the guest replaces one Al atom. It may prefer another sort of site, which isn't compared here. A guest beside a vacancy wasn't tried, and a large one may lie lower there. Relaxations ran to 0.015 eV/Å, looser than the program's default, on 4 k-points with a Gaussian smearing of 0.25 eV. Each energy is a single point on 19 k-points, at a smearing of 0.15 eV, with a search for lower electronic states, extrapolated to no smearing. In those the program solves a few k-points and interpolates to the rest, which isn't its default, and the search's trials take a coarser mesh. The other cells' meshes are about as dense. The other methods are such single points on r²SCAN's lowest structures, scaled to their own volume of Al3Sc: PBEsol (300 eV, lengths × 0.9961) and RPBE (300 eV, lengths × 1.0128). Neighbours are an element's atoms up to 1.25 times as far as its nearest. A Bader charge is left out where the program warned that the basins are ill-defined. A segregation energy is a form's energy less that of the guest's lowest form in the perfect crystal, so a negative one means that the boundary binds it. Whether the guest would dissolve or precipitate isn't tested.", "known_errors": "In our tests on 6 cases in conducting compounds, twice the area moved the lowest segregation energy by 0.03 eV on average (3% of the mean size, and at most 0.05 eV), and the change in the work of separation by 0.02 eV on average (2% of the mean size, and at most 0.03 eV). Harder searches on other potentials found a form over 0.05 eV lower, in the bulk or at the boundary, in 1 of 20 random cases, and on the faces in 1 of 20. The wider cells were of NiAl, RuAl and TiN, the searches were in those, ZrN and TaN, and neither had a silicide or an antisite.", "lab_check": "Too few measurements could be compared to pass or fail our segregation energies in conducting compounds. Against the only one, a loosely measured free energy in NiAl, r²SCAN bound the guest too strongly, by 438% of the measured size.", "clean_boundary": {"method": "r²SCAN", "crystal": "L12", "sigma": 5, "disorientation_deg": 36.87, "energy_J_m2": 0.948, "excess_volume_A": 0.36, "work_of_separation_J_m2": 2.34, "roomiest_hole_radius_A": 2.33, "roomiest_hole_radius_in_the_bulk_A": 2.04, "repeat_in_coincidence_cells": 1, "found_by": "A search of 14,203 trials on interatomic potentials, ranked by the learned PET-MAD, varied the grains' slide, the boundary's number of atoms and its repeat, at the crystal's composition. r²SCAN relaxed the lowest candidates, and this is the lowest of those that ended soundly, or the simplest that ties with it."}, "in_the_perfect_crystal": [{"form": "in place of Al", "r²SCAN": {"site_without_the_guest": {"neighbours": "4 Sc at a mean 2.89 Å and 8 Al at a mean 2.89 Å", "Voronoi_volume_A3": 17.1}, "guest_to_neighbours_A": {"Al": [2.8, 2.8, 2.8, 2.8, 2.8, 2.8, 2.8, 2.8], "Sc": [2.92, 2.92, 2.92, 2.92]}, "guest_Voronoi_volume_A3": 16.1, "largest_move_of_the_host_A": 0.1, "guest_Bader_charge_e": -1.27}}], "at_the_boundary": [{"form": "in place of Al, 0.9 Å from the plane", "such_places_per_nm2": 1.89, "r²SCAN": {"site_without_the_guest": {"neighbours": "8 Al at a mean 2.74 Å and 2 Sc at a mean 3.01 Å", "Voronoi_volume_A3": 16.8}, "guest_to_neighbours_A": {"Al": [2.56, 2.62, 2.62, 2.67, 2.69, 2.7, 2.71, 2.72], "Sc": [3.09, 3.09, 3.73]}, "guest_Voronoi_volume_A3": 15.8, "largest_move_of_the_host_A": 0.13, "guest_Bader_charge_e": -2.77, "segregation_energy_eV": -1.57}}, {"form": "in place of Al, 2.5 Å from the plane", "such_places_per_nm2": 1.89, "r²SCAN": {"site_without_the_guest": {"neighbours": "9 Al at a mean 2.86 Å and 3 Sc at a mean 3.00 Å", "Voronoi_volume_A3": 17.0}, "guest_to_neighbours_A": {"Al": [2.62, 2.62, 2.76, 2.76, 2.76, 2.8, 2.81, 2.81, 2.83], "Sc": [2.96, 2.96, 3.14]}, "guest_Voronoi_volume_A3": 15.7, "largest_move_of_the_host_A": 0.12, "segregation_energy_eV": -1.03}}, {"form": "in place of Al, 1.2 Å from the plane", "such_places_per_nm2": 1.89, "r²SCAN": {"site_without_the_guest": {"neighbours": "8 Al at a mean 2.86 Å and 3 Sc at a mean 3.01 Å", "Voronoi_volume_A3": 18.1}, "guest_to_neighbours_A": {"Al": [2.66, 2.66, 2.69, 2.69, 2.77, 2.86, 2.86, 2.95, 3.25], "Sc": [2.99, 2.99, 3.3]}, "guest_Voronoi_volume_A3": 17.0, "largest_move_of_the_host_A": 0.18, "guest_Bader_charge_e": -1.76, "segregation_energy_eV": -0.72}}, {"form": "in place of Al, 1.9 Å from the plane", "such_places_per_nm2": 1.89, "r²SCAN": {"site_without_the_guest": {"neighbours": "8 Al at a mean 2.83 Å and 4 Sc at a mean 3.05 Å", "Voronoi_volume_A3": 17.2}, "guest_to_neighbours_A": {"Al": [2.63, 2.65, 2.72, 2.73, 2.83, 2.83, 2.83, 2.83], "Sc": [2.92, 2.99, 3.12, 3.12]}, "guest_Voronoi_volume_A3": 16.1, "largest_move_of_the_host_A": 0.13, "guest_Bader_charge_e": -1.72, "segregation_energy_eV": -0.41}}, {"form": "in place of Al, 3.3 Å from the plane", "such_places_per_nm2": 1.89, "r²SCAN": {"site_without_the_guest": {"neighbours": "9 Al at a mean 2.89 Å and 3 Sc at a mean 2.88 Å", "Voronoi_volume_A3": 16.9}, "guest_to_neighbours_A": {"Al": [2.61, 2.78, 2.79, 2.81, 2.81, 2.83, 2.83, 2.85, 2.85], "Sc": [2.89, 2.93, 2.94]}, "guest_Voronoi_volume_A3": 15.9, "largest_move_of_the_host_A": 0.13, "guest_Bader_charge_e": -1.68, "segregation_energy_eV": -0.38}}, {"form": "in place of Al, 2.2 Å from the plane", "such_places_per_nm2": 1.89, "r²SCAN": {"site_without_the_guest": {"neighbours": "8 Al at a mean 2.84 Å and 3 Sc at a mean 2.97 Å", "Voronoi_volume_A3": 17.7}, "guest_to_neighbours_A": {"Al": [2.68, 2.68, 2.68, 2.68, 2.87, 2.87, 2.89, 2.89, 3.21], "Sc": [2.89, 3.08, 3.11]}, "guest_Voronoi_volume_A3": 16.9, "largest_move_of_the_host_A": 0.2, "guest_Bader_charge_e": -1.5, "segregation_energy_eV": -0.22}}, {"form": "in place of Al, 0.6 Å from the plane (the tightest site)", "such_places_per_nm2": 1.89, "r²SCAN": {"site_without_the_guest": {"neighbours": "7 Al at a mean 2.74 Å and 3 Sc at a mean 2.90 Å", "Voronoi_volume_A3": 16.5}, "guest_to_neighbours_A": {"Al": [2.59, 2.61, 2.61, 2.71, 2.75, 2.75, 2.78], "Sc": [2.8, 2.95, 2.96]}, "guest_Voronoi_volume_A3": 15.7, "largest_move_of_the_host_A": 0.17, "guest_Bader_charge_e": -2.34, "segregation_energy_eV": 0.05}}, {"form": "in place of Al, 0.7 Å from the plane (the roomiest site)", "such_places_per_nm2": 1.89, "r²SCAN": {"site_without_the_guest": {"neighbours": "6 Al at a mean 2.78 Å and 4 Sc at a mean 3.04 Å", "Voronoi_volume_A3": 18.7}, "guest_to_neighbours_A": {"Al": [2.53, 2.63, 2.73, 2.73, 2.73, 2.73], "Sc": [2.83, 2.93, 3.26, 3.27]}, "guest_Voronoi_volume_A3": 17.5, "largest_move_of_the_host_A": 0.1, "guest_Bader_charge_e": -2.08, "segregation_energy_eV": 0.23}}], "lowest_form": {"segregation_energy_eV": {"r²SCAN": -1.57, "PBEsol": -1.48, "RPBE": -1.38}, "agreement": "The methods agree on the sign. In r²SCAN, PBEsol and RPBE the boundary binds the guest. They span 0.19 eV, or 12% of the largest."}, "cohesion": {"method": "The cell is parted at the weakest cut that was found for the clean boundary (others may be as weak) by 13 Å of vacuum, with a dipole correction, and relaxed. The change in the work of separation is the guest's energy on the faces less that in its lowest form at the boundary (Rice and Wang's measure), so a positive one strengthens it and a negative one embrittles it. This is ideal brittle parting, with no plasticity, and it matters only as far as the guest gathers there. r²SCAN relaxed 3 of the potential's forms on the faces.", "lab_check": "Too few measurements could be compared to pass or fail our changes to cohesion in conducting compounds. r²SCAN had the right sign for 0 of 2 guests that mechanical tests find to strengthen NiAl's boundaries, or for 2 of 2 with the guest left where the cut finds it. No other compound was checked.", "with_the_guest_in_its_lowest_form_on_or_just_under_either_face": {"form": "in place of Al, 2.9 Å beneath the outermost plane of a face that ends in Al and Sc", "r²SCAN": {"site_without_the_guest": {"neighbours": "9 Al at a mean 2.85 Å and 3 Sc at a mean 2.96 Å", "Voronoi_volume_A3": 16.8}, "guest_to_neighbours_A": {"Al": [2.72, 2.73, 2.73, 2.74, 2.74, 2.79, 2.83, 2.83, 2.86], "Sc": [2.87, 2.98, 2.98]}, "guest_Voronoi_volume_A3": 15.7, "largest_move_of_the_host_A": 0.17, "guest_Bader_charge_e": -1.88, "change_in_work_function_eV": 0.04, "segregation_energy_eV": -0.57}, "change_in_work_of_separation_eV_per_guest": {"r²SCAN": 1.01, "PBEsol": 0.97, "RPBE": 0.93}, "at_this_coverage": {"r²SCAN": {"J_m2": 0.15, "percent_of_the_clean_work": 6.5}}, "agreement": "The methods agree on the sign. In r²SCAN, PBEsol and RPBE it raises the work of separation of the boundary. They span 0.08 eV, or 8% of the largest."}, "with_the_guest_left_where_that_cut_finds_it": {"form": "in place of Al, 1.5 Å beneath the outermost plane of a face that ends in Al and Sc, though open to the vacuum", "r²SCAN": {"site_without_the_guest": {"neighbours": "6 Al at a mean 2.77 Å and 2 Sc at a mean 2.91 Å"}, "guest_off_that_site_A": 0.42, "guest_to_neighbours_A": {"Al": [2.54, 2.6, 2.6, 2.61, 2.63, 2.63], "Sc": [2.82, 2.82]}, "largest_move_of_the_host_A": 0.21, "guest_Bader_charge_e": -3.35, "change_in_work_function_eV": 0.03, "segregation_energy_eV": -0.46}, "change_in_work_of_separation_eV_per_guest": {"r²SCAN": 1.11, "PBEsol": 1.05, "RPBE": 1.01}, "at_this_coverage": {"r²SCAN": {"J_m2": 0.17, "percent_of_the_clean_work": 7.2}}, "agreement": "The methods agree on the sign. In r²SCAN, PBEsol and RPBE it raises the work of this parting, which isn't the easiest. They span 0.10 eV, or 9% of the largest."}}, "structure": {"about": "The lowest form at the boundary, relaxed in r²SCAN, in Å, from the guest outwards. The boundary is normal to z.", "cell": [[8.173, 0.0, 0.0], [4.087, 12.923, 0.0], [0.0, 0.0, 29.149]], "atoms": "Mo 0.00 0.00 0.00; Al 0.00 1.22 2.25; Al 2.03 -0.75 1.47; Al -2.04 -0.75 1.47; Al 0.00 -2.54 0.80; Al 2.01 1.78 0.17; Al -2.02 1.78 0.17; Al 0.00 -0.16 -2.70; Al 0.00 2.24 -1.53; Sc 2.02 -1.84 -1.44; Sc -2.02 -1.84 -1.44; Sc 0.00 -1.37 3.47; Sc 0.00 3.76 0.89; Al -4.09 -0.05 -0.16; Al 2.05 1.68 -3.31; Al -2.06 1.68 -3.31; Al 0.00 -4.05 -1.41; Al 2.05 0.57 4.12; Al -2.06 0.57 4.12; Al 2.05 3.15 2.81; Al -2.05 3.15 2.81; Al 0.00 -2.73 -3.85; Al 2.05 -3.28 2.77; Al -2.05 -3.28 2.77; Al 4.08 1.22 2.22; Al -4.09 -2.58 0.82; Al 4.08 2.30 -1.58; Al -4.09 -0.14 -2.83; Al 2.05 -4.55 0.16; Al -2.06 -4.55 0.16; Sc 2.04 4.35 -1.82; Sc -2.05 4.35 -1.82; Sc 2.04 -0.84 -4.70; Sc -2.04 -0.84 -4.70; Al 0.00 3.62 -3.95; Sc 0.00 2.51 4.74; Al 0.00 1.10 -5.27; Sc -4.09 -1.37 3.47; Sc 4.09 3.75 0.88; Sc 0.00 -5.20 2.14; Al -4.09 -3.98 -1.43; Al 0.00 -0.08 6.06; Sc 2.05 -4.77 -3.25; Sc -2.05 -4.77 -3.25; Al 2.04 -2.02 5.42; Al -2.04 -2.02 5.42; Al 0.00 5.11 3.43; Al 0.00 -3.94 4.76; Al 2.05 5.73 1.38; Al -2.05 5.73 1.38; Al -4.09 -2.74 -3.86; Al 0.00 6.37 -0.40; Al 0.00 -1.51 -6.57; Al 4.08 3.63 -3.97; Sc 4.09 2.53 4.77; Al 4.08 1.11 -5.31; Al 0.00 6.15 -2.93; Sc 2.03 3.02 -5.95; Sc -2.04 3.02 -5.95; Sc -4.09 -5.24 2.17; Al 2.04 -3.44 -5.88; Al -2.04 -3.44 -5.88; Al 2.04 1.87 6.69; Al -2.04 1.87 6.69; Al 2.04 4.46 5.38; Al -2.04 4.46 5.38; Al -4.09 -0.08 6.06; Al 4.09 5.11 3.42; Al -4.09 -3.94 4.75; Al 2.04 -5.88 4.08; Al -2.04 -5.88 4.08; Al 0.00 -5.33 -5.25; Al 2.04 5.56 -4.61; Al -2.05 5.56 -4.60; Al 2.03 0.45 -7.25; Al -2.04 0.45 -7.25; Al 4.09 6.33 -0.39; Sc 0.00 -2.65 7.37; Al -4.09 -1.50 -6.58; Al 4.08 6.16 -2.93; Al 0.00 4.97 -6.55; Al 0.00 2.40 -7.88; Al 0.00 3.82 7.32; Al -2.04 -0.72 8.02; Al 2.04 -0.72 8.02; Al 2.04 -4.58 6.69; Al -2.04 -4.58 6.69; Al -4.09 -5.33 -5.26; Sc 0.00 1.24 8.63; Sc 0.00 6.41 6.04; Sc -4.09 -2.65 7.37; Al 0.00 -4.07 -7.88; Sc 2.04 -2.14 -8.51; Sc -2.05 -2.14 -8.51; Al 4.08 4.97 -6.55; Al 0.00 -0.20 -9.18; Al 4.08 2.40 -7.89; Al 4.08 3.82 7.32; Sc 2.04 -6.01 -7.20; Sc -2.04 -6.01 -7.20; Sc 4.08 1.24 8.62; Sc 4.09 6.40 6.05; Al -4.09 -4.07 -7.87; Al 2.04 4.33 -8.51; Al -2.05 4.33 -8.51; Al 2.04 3.16 9.25; Al -2.04 3.16 9.25; Al 0.00 -1.31 9.97; Al -4.09 -0.19 -9.18; Al 2.04 5.77 7.99; Al -2.04 5.77 7.99; Al 2.04 -3.33 9.32; Al -2.04 -3.33 9.31; Al 0.00 -5.23 8.69; Sc 2.04 1.75 -9.83; Sc -2.05 1.75 -9.83; Al 2.04 0.61 10.60; Al -2.05 0.61 10.60; Al 0.00 -2.78 -10.47; Al -4.09 -1.31 9.96; Al -4.09 -5.22 8.69; Al 2.04 -4.71 -9.81; Al -2.05 -4.71 -9.81; Al 0.00 6.28 -9.15; Al 0.00 3.70 -10.46; Sc 0.00 5.10 9.86; Al 2.04 -0.84 -11.13; Al -2.05 -0.84 -11.13; Al 0.00 2.58 11.27; Al -4.09 -2.78 -10.47; Al 0.00 1.12 -11.77; Al 4.08 6.28 -9.15; Sc 4.08 5.10 9.86; Al 4.08 3.70 -10.47; Sc 0.00 -3.89 11.32; Al 2.04 -1.91 11.64; Al -2.04 -1.91 11.64; Al 4.08 2.58 11.27; Al 2.04 -5.93 10.72; Al -2.04 -5.93 10.72; Al 4.08 1.12 -11.77; Sc 2.04 5.65 -11.08; Sc -2.04 5.65 -11.08; Sc -4.09 -3.89 11.32; Al 2.04 4.39 11.74; Al -2.04 4.39 11.74; Sc 0.00 -0.10 12.75; Al 2.04 3.05 -12.37; Al -2.04 3.05 -12.37; Al 0.00 -5.36 -11.77; Sc 2.04 -3.43 -12.41; Sc -2.04 -3.43 -12.41; Al 0.00 -1.48 -13.19; Al 2.04 1.94 12.98; Al -2.04 1.94 12.98; Sc -4.09 -0.10 12.75; Al -4.09 -5.36 -11.77; Sc 2.04 0.48 -13.68; Sc -2.04 0.48 -13.68; Al -4.09 -1.48 -13.19; Al 0.00 5.05 -13.12; Al 2.04 -4.67 13.14; Al -2.04 -4.67 13.14; Sc 0.00 6.12 13.10; Al 2.04 -2.11 14.18; Al -2.04 -2.11 14.18; Al 0.00 2.41 -14.38; Al 4.09 5.05 -13.12; Al 0.00 -4.12 -14.42; Sc 4.09 6.12 13.10; Al 4.09 2.41 -14.38; Al 2.04 4.31 14.39; Al -2.04 4.31 14.39; Al 2.04 -6.08 -13.76; Al -2.04 -6.08 -13.76; Al -4.09 -4.12 -14.42"}, "run_times": ["relaxations with the learned potential PET-MAD, which propose the guest's sites, 3 runs (108 to 176 atoms): 115 to 280 s each on 16 vCPUs (AMD EPYC, Intel Xeon).", "r²SCAN relaxation, 17 runs (108 to 176 atoms): 72 to 733 s each on 8 vCPUs (AMD EPYC, AMD EPYC 9755, Intel Xeon).", "r²SCAN single point, with a search for lower electronic states, in the DFT code, 2 runs (108 atoms): 221 to 335 s each on 8 vCPUs (AMD EPYC).", "PBEsol stresses of the perfect crystal, for its lattice, in the DFT code (4 atoms): 5 s on 16 vCPUs (AMD EPYC).", "PBEsol single point, with a search for lower electronic states, in the DFT code, 2 runs (108 atoms): 88 to 95 s each on 8 vCPUs (AMD EPYC, AMD EPYC 9755).", "RPBE stresses of the perfect crystal, for its lattice, in the DFT code (4 atoms): 5 s on 16 vCPUs (AMD EPYC).", "RPBE single point, with a search for lower electronic states, in the DFT code, 2 runs (108 atoms): 106 to 125 s each on 8 vCPUs (AMD EPYC).", "r²SCAN single point, with a search for lower electronic states, in the DFT code, 9 runs (176 atoms): 632 to 1,966 s each on 16 vCPUs (AMD EPYC, AMD EPYC 9755, Intel Xeon).", "PBEsol single point, with a search for lower electronic states, in the DFT code, 4 runs (176 atoms): 20 to 37 s each on one H100.", "PBEsol single point, with a search for lower electronic states, in the DFT code (176 atoms): 233 s on 16 vCPUs (AMD EPYC).", "RPBE single point, with a search for lower electronic states, in the DFT code, 4 runs (176 atoms): 22 to 34 s each on one H100.", "RPBE single point, with a search for lower electronic states, in the DFT code (176 atoms): 259 s on 16 vCPUs (AMD EPYC).", "r²SCAN single point, with a search for lower electronic states, in the DFT code, in which at least one calculation stopped for want of memory: 57 s on 16 vCPUs (Intel Xeon).", "r²SCAN single point, with a search for lower electronic states, in the DFT code (176 atoms): 478 s on 32 vCPUs (AMD EPYC).", "r²SCAN single point, with a search for lower electronic states, in the DFT code, 2 runs (176 atoms): 70 to 86 s each on one H100."]}